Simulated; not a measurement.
{"formula": "TmBiCl6", "space_group": "C2", "property": "refractive index and optical absorption", "method": {"name": "r²SCAN+rVV10 by independent particles, moved to HSE06's gap, without excitons, local fields, phonons or spin–orbit coupling", "program": "Our DFT code (and our DFT code for the ground state's spin–orbit coupling)", "known_error": "We have no test with 4f electrons held in the core, and in our tests on 54 other crystals with direct gaps over 1.2 eV, it missed the refractive index measured below the gap by 3% on average."}, "notes": ["Local fields would lower the index and the absorption most for light polarised perpendicular to its layers. In our tests on four layered semiconductors, that index less the one within the layers was 0.2 to 0.6 too high, so a large birefringence may be half the real one, and a small one many times too small or of the wrong sign. If p, d or f levels of Bi form a band edge, spin–orbit coupling mixes them, which can shrink the spread between polarisations. The 4f electrons of Tm are held in the core, so every transition from or to them is missing, and the real crystal can absorb light below these onsets.", "The onsets share the error of HSE06's gap. In our tests on 56 compounds of Tl, Pb or Bi, HSE06 without spin–orbit coupling missed the measured gap by 0.5 eV on average, and was usually too wide.", "Coordinates of k are in the reciprocal axes of the conventional cell.", "The remaining notes are on the crystal's structure and ground state.", "Tm is calculated as trivalent, with its 4f electrons held in the core, so their moment and levels are left out. Its PAW file is pslibrary's, regenerated with an added f projector that was set by agreement with VASP.", "Tm's empty 4f level may really lie below the conduction band, and narrow the gap.", "Without spin–orbit coupling, the gap in r²SCAN+rVV10 of a compound of Pb, Bi or Po can be far wider than the real one, as it is in PbTe and Bi₂Te₃.", "With spin–orbit coupling a gap in r²SCAN+rVV10 is usually too narrow, so it needn't be nearer the real one than the gap without."], "values": {"refractive_index_at_long_wavelengths": 1.91, "electronic_permittivity": 3.64, "refractive_index_at_589_nm": 1.96, "refractive_index_at_589_nm_by_polarisation": {"perpendicular to the ab plane": 1.92, "along a": 1.98, "along b": 1.99}, "birefringence_at_long_wavelengths": 0.063, "birefringence_at_589_nm": 0.07, "abbe_number": 24, "onset_of_direct_absorption_at_1_per_μm_eV": 5.07, "onset_above_band_gap_eV": 0.04, "onset_of_direct_absorption_at_10_per_μm_eV": 5.12, "direct_absorption_at_589_nm_per_μm": 0, "efficiency_of_an_ideal_solar_cell_0.5_μm_thick_by_direct_absorption_percent": 0.0}, "structure": {"cell": {"a": 6.837, "b": 11.828, "c": 6.314, "beta": 110.99}, "sites": [["Tm", "2a", 0, 0, 0], ["Bi", "2a", 0, 0.6678, 0], ["Cl", "4c", 0.2272, 0.8406, 0.2547], ["Cl", "4c", 0.2339, 0.0055, 0.7541], ["Cl", "4c", 0.2479, 0.1545, 0.2492]], "relaxed_in": "r²SCAN+rVV10", "starting_structure": "a calculated one from the Open Quantum Materials Database"}, "ground_state": {"method": "r²SCAN+rVV10", "program": "Our DFT code, and our DFT code for spin–orbit coupling", "energy_above_hull_meV_per_atom": 12, "magnetic_order_without_4f_moments": "none"}, "notes_on_the_results": {"notes": ["Every transition is moved up by 0.59 eV, which makes the least direct gap 5.07 eV, as in HSE06. The band gap in HSE06 is 5.03 eV, and without phonons nothing is absorbed between the two.", "The transition across r²SCAN+rVV10's least direct gap, at a point near k = (0.19, 0.01, 0.24), is allowed: its Kane energy 2|p|²/m is 1.20 eV, as a mean over polarisations.", "Some polarisation reaches 1 per μm at 5.07 eV, and at 5.23 eV all of them do, a spread of 0.15 eV. The first polarisation lies nearly perpendicular to the ab plane and the last along b, 90° apart.", "Up to 12 eV, the mean ε₂, smoothed by 0.1 eV, has 5 peaks, of which the lowest in energy and the most prominent are 7.0 at 5.7 eV, 6.1 at 7.1 eV, 3.7 at 9.8 eV and 3.4 at 10.9 eV.", "The mean indices, the absorption, its onsets and the efficiency are from n and k averaged over the three principal polarisations, whose permittivities are the eigenvalues of the complex tensor. The electronic permittivity is the mean of those eigenvalues in the static limit, and so needn't be the mean index squared.", "Spin–orbit coupling, which is left out, narrows the least direct gap by an estimated 1.11 eV, and may move the onsets by as much. That estimate is from r²SCAN's gaps with and without the coupling, in our DFT code.", "The remaining notes are on the crystal's structure and ground state.", "The earlier builds can't add it with PAW files that hold 4f electrons in the core. The two runs' gaps are 3.30 eV with the coupling and 4.44 eV without it, and the gap that is given adds that change to the ground state's own."]}, "run_times": {"this_property": ["Our DFT code, HSE06 single point with band energies (8 atoms, 3×3×3 k-mesh, bands at 8 k-points): 98 s on 16 vCPUs (Intel Xeon).", "Our DFT code, r²SCAN+rVV10 single point with independent-particle optics (8 atoms, 80 k-points, 82 bands, k·p interpolation between the k-points): 93 s on 4 vCPUs (Intel Xeon).", "Our DFT code, r²SCAN+rVV10 single point with independent-particle optics (8 atoms, 80 k-points, 1 k-point for the optics, 26 empty bands): 61 s on 4 vCPUs (Intel Xeon).", "Together these used 36 vCPU-minutes."]}}